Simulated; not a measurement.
{"reaction": "Ti(OMe)4 → TiH(OMe)3 + HCHO", "what": "β-Hydride elimination from OMe in tetramethoxotitanium, in the gas", "ligands": {"OMe": "methoxo"}, "about": "Each species is calculated as one uncharged molecule in vacuum, in its lowest form found, whatever its form in a real solid, liquid or vapour. Molecules are chosen to fill series, and some have never been made.", "series": ["β-Hydride elimination from OMe in M(OMe)4, in the gas", "β-Hydride elimination from X in Ti(OMe)3X, in the gas", "β-Hydride elimination from X in TiX4, in the gas", "β-Hydride elimination from OMe in Ti(OMe)3Z, in the gas", "β-Hydride elimination from OMe in Ti(OMe)Z3, in the gas"], "method": {"program": "The DFT code, in Gaussian basis sets, with all electrons and scalar relativity (X2C).", "structures": "Shapes, conformers and spins were searched with the learned potential OrbMol-v2. The lowest few of each spin were then relaxed in PBE0-D3(BJ), which also gave the harmonic vibrations. That used x2c-TZVPPall on C and H, and the energies' basis on other atoms.", "energies": "Single points on those structures, each with a search for lower electronic states, in x2c-TZVPPall (quadruple zeta from K on) with added diffuse functions, and with no counterpoise correction. Open shells are unrestricted, and so is a singlet where that lowers it. Each species has the spin that is lowest in ωB97M-V, which is the main method. ωB97M(2) is a double hybrid.", "CCSD(T)": "On restricted Hartree–Fock orbitals, in x2c-TZVPPall, plus MP2's change on going to x2c-QZVPPall with added diffuse functions. Hf to Hg instead have cc-pwCVTZ-PP and cc-pwCVQZ-PP, with core potentials. The valence is correlated, with any shells just under it, and the rest is frozen. It isn't extrapolated to a complete basis.", "thermal_terms": "An ideal gas at 1 bar, of rigid rotors with PBE0-D3(BJ)'s unscaled harmonic vibrations. The entropy of modes under about 100 cm⁻¹ is damped by Grimme's formula. Only one conformer counts, so entropies and free energies of floppy molecules are rough. All the methods share these terms, and the spin–orbit shift.", "charges_and_bond_orders": "Intrinsic charges and spin populations come from the DFT code's own form of intrinsic atomic orbitals, and bond orders are Wiberg–Mayer indices in similar orbitals.", "spin_orbit_coupling": "Only degenerate radicals' first-order lowering is counted, from their PBE0 orbitals, or for a free atom from the DFT code's built-in PBE atom."}, "check_against_measurements": "This kind of step is unchecked, as the check had no such case. On 16 measured enthalpies of reductive elimination (of H2, CH4, SiH4 or a halogen, mostly from groups 13 and 14), ωB97M-V is off by a mean of 11 kJ/mol (3.7%), and passes the marks that were set beforehand.", "check_of_the_search": "Of 139 random reactions that were searched again, with 2.5 times the effort and other random starts, 0 of 263 species and 2 of 32 saddles came out over 4 kJ/mol lower. The largest fall in a barrier was 41 kJ/mol (13%). The reaction enthalpies moved by a mean of 0.1 kJ/mol (0.04%). That leaves out 1 whose repeat hadn't ended.", "products_less_reactants": {"enthalpy_at_298_K_kJ_per_mol": {"ωB97M-V": 225.1, "PBE0-D3(BJ)": 241.2, "r²SCAN-D4": 247.1, "ωB97M(2)": 230.1, "CCSD(T)": 229.0}, "agreement": "The 5 values agree on its sign. They span 22 kJ/mol, or 10% of ωB97M-V's.", "its_parts_kJ_per_mol": {"ωB97M-V electronic energy": 245.4, "spin–orbit shift": 0.0, "PBE0-D3(BJ) zero-point energy": -21.1, "heating to 298 K": 0.8}, "PBE0-D3(BJ)_entropy_at_298_K_J_per_mol_K": 151, "ωB97M-V_Gibbs_energy_at_1_bar_kJ_per_mol": {"298 K": 180, "500 K": 147, "700 K": 113}, "D3(BJ)_dispersion's_part_of_PBE0's_value_kJ_per_mol": 8.0}, "barrier": {"path": "One step, in the reactant's spin, in which a hydrogen moves from the ligand's β carbon to the centre, through a four-membered ring. No other mechanism was searched, and one may be faster.", "search": "It's the lowest found in 40 tries with the learned potential OrbMol-v2, refined in PBE0-D3(BJ). It was followed downhill to both sides in PBE0-D3(BJ) too.", "check_against_measurements": "This reaction counts as unchecked, as the check had too few cases like it. A check on 9 measured activation energies (of β-hydride elimination from alkyls of B, Al and Ga, and of the decay of SiH4, Si2H6 and GeH4) missed its marks, as only 5 gave a saddle in PBE0. With ωB97M-V added for such saddles, 9 of the same cases give one, and ωB97M-V is off by a mean of 10 kJ/mol (6.3%), and most on Si2H6, whose saddle lies under its products. Its changes between like molecules are 83% off, and too few are clear for a verdict.", "notes": ["In enthalpy the saddle lies below the separate products, so parting those takes more than this barrier."], "from_the_separate_reactants_to_the_saddle_without_tunnelling": {"enthalpy_at_298_K_kJ_per_mol": {"ωB97M-V": 223.0, "PBE0-D3(BJ)": 231.3, "r²SCAN-D4": 228.2, "ωB97M(2)": 226.2, "CCSD(T)": 225.6}, "agreement": "The 5 values agree on its sign. They span 8 kJ/mol, or 4% of ωB97M-V's.", "its_parts_kJ_per_mol": {"ωB97M-V electronic energy": 239.7, "spin–orbit shift": 0.0, "PBE0-D3(BJ) zero-point energy": -13.6, "heating to 298 K": -3.0}, "PBE0-D3(BJ)_entropy_at_298_K_J_per_mol_K": -15, "ωB97M-V_Gibbs_energy_at_1_bar_kJ_per_mol": {"298 K": 228, "500 K": 227, "700 K": 225}, "D3(BJ)_dispersion's_part_of_PBE0's_value_kJ_per_mol": -4.2}, "saddle_in_PBE0-D3(BJ)": {"imaginary_wavenumber_cm⁻¹": 125, "breaking": [{"bond": "C–H", "length_Å": 2.027, "order": 0.14}, {"bond": "Ti–O", "length_Å": 2.764, "order": 0.1}], "forming": [{"bond": "Ti–H", "length_Å": 1.741, "order": 0.64}], "moving_hydrogen's_intrinsic_charge_e": -0.31, "centre's_intrinsic_charge_e": 1.39, "atoms_Å": "Ti 0.000 0.000 0.000; C -1.450 -0.865 2.573; O -1.115 -0.311 1.340; H -1.275 -0.141 3.373; H -2.510 -1.136 2.579; H -0.850 -1.759 2.761; C 0.548 -2.831 -0.188; O 0.829 -2.464 0.937; H 1.294 -2.843 -1.000; H -0.223 -1.249 -1.193; H -0.420 -3.305 -0.421; C -1.824 2.120 -1.029; O -0.635 1.401 -0.892; H -2.246 1.954 -2.025; H -1.624 3.189 -0.913; H -2.563 1.817 -0.281; C 2.925 -0.020 0.915; O 1.738 0.269 0.244; H 2.888 -1.023 1.349; H 3.094 0.709 1.713; H 3.763 0.038 0.215"}}, "rates": {"method": "Transition-state theory for this one path, with no tunnelling or recrossing. It's capped where the step or its reverse would outrun the collisions of hard spheres 5 Å across. It's the forward rate alone, in the high-pressure limit, so a small molecule at a reactor's pressure can be far slower, and a surface far faster. The rates aren't checked against measurements, and an error of 10 kJ/mol changes one 8-fold at 300 °C. The methods share their entropies, whose error can be tenfold too, and isn't in the spread.", "200 °C": {"log10_of_the_rate_per_s": {"ωB97M-V": -12.1, "PBE0-D3(BJ)": -13.0, "r²SCAN-D4": -12.6, "ωB97M(2)": -12.4, "CCSD(T)": -12.3}, "spread_across_methods_in_powers_of_ten": 0.9, "in_ωB97M-V": {"set_by": "the saddle", "ΔH_kJ_per_mol": 223, "log10_of_the_prefactor_of_exp(−ΔH/RT)_per_s": 12.5}}, "300 °C": {"log10_of_the_rate_per_s": {"ωB97M-V": -7.5, "PBE0-D3(BJ)": -8.3, "r²SCAN-D4": -8.0, "ωB97M(2)": -7.8, "CCSD(T)": -7.8}, "spread_across_methods_in_powers_of_ten": 0.8, "in_ωB97M-V": {"set_by": "the saddle", "ΔH_kJ_per_mol": 223, "log10_of_the_prefactor_of_exp(−ΔH/RT)_per_s": 12.8}}, "400 °C": {"log10_of_the_rate_per_s": {"ωB97M-V": -4.3, "PBE0-D3(BJ)": -5.0, "r²SCAN-D4": -4.7, "ωB97M(2)": -4.6, "CCSD(T)": -4.5}, "spread_across_methods_in_powers_of_ten": 0.6, "in_ωB97M-V": {"set_by": "the saddle", "ΔH_kJ_per_mol": 223, "log10_of_the_prefactor_of_exp(−ΔH/RT)_per_s": 12.9}}}, "species": [{"species": "Ti(OMe)4", "name": "tetramethoxotitanium", "formula": "C4H12O4Ti", "spin": "singlet", "starts_relaxed": {"by the learned potential": 32, "by DFT, until clearly higher": 2}, "in_PBE0-D3(BJ)": {"bonds_to_the_centre": [{"ligand": "OMe", "count": 4, "distances_Å": {"Ti–O": 1.792}, "bond_order": 0.96, "relaxed_force_constant_N_per_m": 346, "ligand's_intrinsic_charge_e": -0.38}], "angles_degrees": {"O–Ti–O": [109, 110]}, "centre's_charge_e": {"intrinsic": 1.51, "Bader": 2.32}, "dipole_moment_D": 0.08, "highest_filled_level_eV": -7.65, "orbital_gap_eV": 7.07, "zero_point_energy_kJ_per_mol": 436.7, "entropy_at_298_K_J_per_mol_K": 522, "strongest_harmonic_infrared_bands_[cm⁻¹,km/mol]": [[644, 595], [1167, 660], [1192, 1171], [3005, 403], [3076, 275]], "atoms_Å": "Ti 0.000 0.000 0.000; C -1.435 -0.094 2.677; O -1.194 -0.239 1.314; H -0.596 0.398 3.181; H -2.335 0.509 2.838; H -1.592 -1.073 3.140; C 0.354 -2.254 -2.008; O 0.362 -1.560 -0.803; H 1.362 -2.606 -2.247; H 0.006 -1.621 -2.831; H -0.305 -3.126 -1.939; C -1.805 1.880 -1.556; O -0.682 1.138 -1.204; H -2.161 1.580 -2.547; H -1.558 2.946 -1.591; H -2.620 1.736 -0.839; C 2.861 0.397 0.924; O 1.514 0.661 0.696; H 3.149 -0.582 0.526; H 3.071 0.407 1.998; H 3.481 1.162 0.447"}}, {"species": "TiH(OMe)3", "name": "hydridotrimethoxotitanium", "formula": "C3H10O3Ti", "spin": "singlet", "starts_relaxed": {"by the learned potential": 32, "by DFT, until clearly higher": 1}, "in_PBE0-D3(BJ)": {"bonds_to_the_centre": [{"ligand": "H", "count": 1, "distances_Å": {"Ti–H": 1.7}, "bond_order": 0.84, "relaxed_force_constant_N_per_m": 171, "ligand's_intrinsic_charge_e": -0.31}, {"ligand": "OMe", "count": 3, "distances_Å": {"Ti–O": 1.771}, "bond_order": 1.03, "relaxed_force_constant_N_per_m": 388, "ligand's_intrinsic_charge_e": -0.34}], "angles_degrees": {"H–Ti–O": [105], "O–Ti–O": [114]}, "centre's_charge_e": {"intrinsic": 1.35, "Bader": 2.19}, "dipole_moment_D": 2.7, "highest_filled_level_eV": -7.74, "orbital_gap_eV": 7.01, "zero_point_energy_kJ_per_mol": 345.5, "entropy_at_298_K_J_per_mol_K": 454, "strongest_harmonic_infrared_bands_[cm⁻¹,km/mol]": [[696, 357], [1208, 1349], [1744, 318], [3015, 270], [3088, 175]], "atoms_Å": "Ti 0.000 0.000 0.000; H -0.875 -1.439 -0.230; C 0.208 0.537 3.047; O -0.182 0.360 1.725; H 0.088 1.584 3.340; H 1.255 0.252 3.191; H -0.414 -0.078 3.703; C -1.522 2.304 -1.411; O -0.788 1.175 -1.065; H -0.889 3.020 -1.943; H -2.351 2.022 -2.066; H -1.933 2.793 -0.522; C 2.817 -0.372 -1.242; O 1.656 -0.406 -0.479; H 2.678 0.231 -2.144; H 3.640 0.053 -0.660; H 3.095 -1.387 -1.541"}}, {"species": "HCHO", "name": "formaldehyde", "formula": "CH2O", "smiles": "C=O", "spin": "singlet"}], "run_times": ["search over shapes, conformers and spins, with the learned potential OrbMol-v2, 3 runs (4 to 21 atoms): 12 to 110 s each on 4 vCPUs (AMD EPYC, Intel Xeon).", "PBE0-D3(BJ) relaxations and vibrations, in the DFT code, 2 runs (17 to 21 atoms): 99 to 201 s each on 8 vCPUs (AMD EPYC).", "single points in four functionals, with PBE0's charges and bond orders, in the DFT code, 3 runs (17 to 21 atoms): 61 to 157 s each on 8 vCPUs (AMD EPYC).", "PBE0-D3(BJ) relaxations and vibrations, in the DFT code (4 atoms): 8 s on 4 vCPUs (AMD EPYC).", "single points in four functionals, with PBE0's charges and bond orders, in the DFT code (4 atoms): 11 s on 4 vCPUs (AMD EPYC).", "CCSD(T) in a triple-zeta basis, and MP2 in a quadruple-zeta one, in the DFT code, 2 runs (21 atoms): 356 to 565 s each on 32 vCPUs (AMD EPYC).", "CCSD(T) in a triple-zeta basis, and MP2 in a quadruple-zeta one, in the DFT code (17 atoms): 211 s on 16 vCPUs (AMD EPYC).", "CCSD(T) in a triple-zeta basis, and MP2 in a quadruple-zeta one, in the DFT code (4 atoms): 4 s on 4 vCPUs (AMD EPYC).", "search for the saddle point, with the learned potential OrbMol-v2 (21 atoms): 559 s on 4 vCPUs (AMD EPYC).", "PBE0-D3(BJ) saddle search and vibrations, in the DFT code (21 atoms): 601 s on 8 vCPUs (AMD EPYC)."]}